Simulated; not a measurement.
{"formula": "CaBi4O9", "space_group": "P2/c", "property": "electric field gradients and quadrupole couplings", "method": {"name": "r²SCAN", "program": "dft", "known_error": "In our tests on 74 crystals, 83 quadrupole couplings of various elements lay typically 10% from the measured ones, and within 25% four times in five, though small ones can be far off."}, "notes": ["The gradients are for atoms at rest. Vzz is the tensor's principal value of largest size. A coupling is the size of eQVzz/h, for the isotope's tabulated quadrupole moment Q (Stone, IAEA, INDC(NDS)-0833, 2021, and for Bi arXiv:2503.19488). A site's number counts its element's sites in the structure's order. The gradients are calculated with harder PAW data than usual, which can change the gradients at elements other than Bi by about a tenth.", "Spin–orbit coupling is left out, which can move the gradients at and beside Bi. In our tests it moved some heavy elements' by next to nothing, and Bi's in Bi₂Se₃ by over half.", "The remaining notes are on the crystal's structure and ground state.", "The gap in r²SCAN is typically 20 to 30% too narrow, by our tests."], "structure": {"cell": {"a": 8.248, "b": 5.712, "c": 11.406, "beta": 129.98}, "sites": [["Ca", "2e", 0, 0.2399, 0.25], ["Bi", "4g", 0.202, 0.2992, 0.0497], ["Bi", "4g", 0.3882, 0.2491, 0.8541], ["O", "2f", 0.5, 0.4274, 0.25], ["O", "4g", 0.1062, 0.4219, 0.6372], ["O", "4g", 0.1792, 0.0747, 0.1744], ["O", "4g", 0.2694, 0.047, 0.9523], ["O", "4g", 0.2896, 0.4846, 0.4449]], "relaxed_in": "r²SCAN", "starting_structure": "a calculated one from the Materials Project"}, "values": {"sites": {"Ca": {"Vzz_1e21_V_per_m2": -2.14, "asymmetry": 0.03, "isotope": "43Ca", "quadrupole_coupling_size_MHz": 2.11, "highest_NQR_line_MHz": 0.452}, "Bi1": {"Vzz_1e21_V_per_m2": -32.2, "asymmetry": 0.26, "Vzz_axis": "towards a neighbouring O", "isotope": "209Bi", "quadrupole_coupling_size_MHz": 329, "highest_NQR_line_MHz": 54.5}, "Bi2": {"Vzz_1e21_V_per_m2": -29.6, "asymmetry": 0.36, "Vzz_axis": "at 43° to its shortest bond (to O)", "isotope": "209Bi", "quadrupole_coupling_size_MHz": 302, "highest_NQR_line_MHz": 49.8}, "O1": {"Vzz_1e21_V_per_m2": 9.78, "asymmetry": 0.78, "isotope": "17O", "quadrupole_coupling_size_MHz": 6.05, "highest_NQR_line_MHz": 1.66}, "O2": {"Vzz_1e21_V_per_m2": -8.94, "asymmetry": 0.73, "isotope": "17O", "quadrupole_coupling_size_MHz": 5.54, "highest_NQR_line_MHz": 1.53}, "O3": {"Vzz_1e21_V_per_m2": 15.5, "asymmetry": 0.22, "isotope": "17O", "quadrupole_coupling_size_MHz": 9.6, "highest_NQR_line_MHz": 2.85}, "O4": {"Vzz_1e21_V_per_m2": 8.91, "asymmetry": 0.29, "isotope": "17O", "quadrupole_coupling_size_MHz": 5.52, "highest_NQR_line_MHz": 1.63}, "O5": {"Vzz_1e21_V_per_m2": 8.9, "asymmetry": 0.73, "isotope": "17O", "quadrupole_coupling_size_MHz": 5.51, "highest_NQR_line_MHz": 1.52}}}, "ground_state": {"method": "r²SCAN", "program": "dft", "energy_above_hull_meV_per_atom": 26, "magnetic_order": "none"}, "notes_on_the_results": {"notes": ["By Löwdin's projections, Bi1's p orbital along the axis of Vzz holds 0.57 electrons, and the two across it 0.56 each on average; Bi2's p orbital along the axis of Vzz holds 0.58 electrons, and the two across it 0.52 each on average. These counts move charge from anions to cations, so they compare only between sites with like neighbours, and to about 0.03 electron. In our tests an imbalance of under 0.2 electron followed the gradient poorly."]}, "run_times": {"this_property": ["r²SCAN single point with electric field gradients (28 atoms, 100 k-points, 800 eV cutoff): 28 s on 16 vCPUs (AMD EPYC).", "r²SCAN single point (28 atoms, 100 k-points): 20 s on 16 vCPUs (Intel Xeon).", "Together these used 13 vCPU-minutes."]}}